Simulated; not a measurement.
{"formula": "SrCu2O3", "space_group": "Cmmm", "property": "shifts of the vibrations at Γ with pressure", "method": {"name": "harmonic modes at Γ, from force constants by displacements in r²SCAN, in cells with 2% less and more volume, with the shape and atoms relaxed, in the same magnetic order", "program": "The DFT code, with our own scripts for the modes and their slopes", "known_error": "We haven't tested a magnet's slopes against measurement, but in 14 insulators without moments, half of 62 measured slopes, all under 10 cm⁻¹ per GPa, were met within 0.4."}, "notes": ["A Grüneisen parameter is −d ln ν/d ln V, and a slope is that times the frequency over the bulk modulus, both at zero pressure and 0 K.", "In our tests, two codes' Grüneisen parameters differed by up to 0.15 for lines above 170 cm⁻¹, and mostly by up to 0.4 for those from 90 to 150, and none under 90 was compared. For a line near 90 cm⁻¹ that pressure softens fast, they were −5.9 and −4.4.", "Polar modes are taken at their transverse frequencies.", "The magnetic order lowers the symmetry, and so splits some lines. Their means are given.", "The remaining notes are on the crystal's structure and ground state.", "The measured crystal that matches it was made under high pressure, and may be only metastable at normal pressure.", "r²SCAN can choose the wrong magnetic order, or give one to a crystal that really has none."], "caution": "The crystal's structure or ground state is in some doubt; see the notes after the results.", "structure": {"cell": {"a": 3.92, "b": 11.526, "c": 3.504}, "sites": [["Sr", "2a", 0, 0, 0], ["Cu", "4j", 0, 0.3347, 0.5], ["O", "2c", 0.5, 0, 0.5], ["O", "4j", 0, 0.1703, 0.5]], "relaxed_in": "r²SCAN", "starting_structure": "a calculated one from the Materials Project"}, "values": {"highest_mode_slope_cm-1_per_GPa": 3.9, "highest_mode_gruneisen_parameter": 0.58, "least_gruneisen_parameter_of_modes_from_50_cm-1": -0.5, "modes": [{"frequency_cm-1": 123, "symmetry": "B1u", "allowed_in": "infrared", "gruneisen_parameter": 2.5, "slope_cm-1_per_GPa": 3.5, "kinetic_energy_and_motion": "O 39%, Sr 39%, Cu 22%"}, {"frequency_cm-1": 135, "symmetry": "B3g", "allowed_in": "Raman", "gruneisen_parameter": -0.5, "slope_cm-1_per_GPa": -0.8, "kinetic_energy_and_motion": "Cu 94%"}, {"frequency_cm-1": 150, "symmetry": "B3u", "allowed_in": "infrared", "gruneisen_parameter": 1.5, "slope_cm-1_per_GPa": 2.5, "kinetic_energy_and_motion": "Sr 65%, Cu 29%"}, {"frequency_cm-1": 165, "symmetry": "B1u", "allowed_in": "infrared", "gruneisen_parameter": 4.0, "slope_cm-1_per_GPa": 7.3, "kinetic_energy_and_motion": "O 63%, Sr 26%"}, {"frequency_cm-1": 169, "symmetry": "B2u", "allowed_in": "infrared", "gruneisen_parameter": 2.1, "slope_cm-1_per_GPa": 4.0, "kinetic_energy_and_motion": "Sr 67%, Cu 25%"}, {"frequency_cm-1": 209, "symmetry": "B3g", "allowed_in": "Raman", "gruneisen_parameter": 0.7, "slope_cm-1_per_GPa": 1.6, "kinetic_energy_and_motion": "O 94%"}, {"frequency_cm-1": 225, "symmetry": "B1g", "allowed_in": "Raman", "gruneisen_parameter": 0.39, "slope_cm-1_per_GPa": 1.0, "kinetic_energy_and_motion": "Cu 91%"}, {"frequency_cm-1": 272, "symmetry": "B1u", "allowed_in": "infrared", "gruneisen_parameter": 0.5, "slope_cm-1_per_GPa": 1.5, "kinetic_energy_and_motion": "O 80%, Cu 18%"}, {"frequency_cm-1": 307, "symmetry": "B3u", "allowed_in": "infrared", "gruneisen_parameter": 1.84, "slope_cm-1_per_GPa": 6.3, "kinetic_energy_and_motion": "O 93%"}, {"frequency_cm-1": 309, "symmetry": "Ag", "allowed_in": "Raman", "gruneisen_parameter": 0.52, "slope_cm-1_per_GPa": 1.8, "kinetic_energy_and_motion": "Cu 92%"}, {"frequency_cm-1": 499, "symmetry": "B3u", "allowed_in": "infrared", "gruneisen_parameter": 1.27, "slope_cm-1_per_GPa": 7.1, "kinetic_energy_and_motion": "O 82%, Cu 18%; stretches Cu–O"}, {"frequency_cm-1": 526, "symmetry": "B2u", "allowed_in": "infrared", "gruneisen_parameter": 0.73, "slope_cm-1_per_GPa": 4.3, "kinetic_energy_and_motion": "O 82%, Cu 18%; stretches Cu–O"}, {"frequency_cm-1": 542, "symmetry": "Ag", "allowed_in": "Raman", "gruneisen_parameter": 0.85, "slope_cm-1_per_GPa": 5.2, "kinetic_energy_and_motion": "O 92%; stretches Cu–O"}, {"frequency_cm-1": 549, "symmetry": "B1g", "allowed_in": "Raman", "gruneisen_parameter": 1.07, "slope_cm-1_per_GPa": 6.6, "kinetic_energy_and_motion": "O 91%; stretches Cu–O"}, {"frequency_cm-1": 601, "symmetry": "B2u", "allowed_in": "infrared", "gruneisen_parameter": 0.58, "slope_cm-1_per_GPa": 3.9, "kinetic_energy_and_motion": "O 91%; stretches Cu–O"}], "bulk_modulus_GPa": 90, "percent_change_of_axes_for_1_percent_of_volume": {"a": 0.18, "b": 0.11, "c": 0.71}}, "ground_state": {"method": "r²SCAN", "program": "dft", "energy_above_hull_meV_per_atom": 8, "magnetic_order": "antiferromagnetic"}, "notes_on_the_results": {"notes": ["A separate calculation of its harmonic spectrum, by frozen waves, found no imaginary mode at its own wavevectors.", "The remaining notes are on the crystal's structure and ground state.", "The crystal's relaxation began in space group Pmmn with 12 atoms in the primitive cell, and ended within 0.03 Å of the higher symmetry of space group Cmmm.", "Without a U, the gap in r²SCAN of a compound with moments on an open d shell can be several times too narrow."]}, "run_times": {"this_property": ["r²SCAN relaxation in a fixed cell, 7 runs (24 atoms, 112 k-points, spin-polarised): from 24 s (1 step) to 41 s (4 steps) on 16 vCPUs (AMD EPYC), summing to 3.4 min.", "r²SCAN finite-difference Γ-point phonons with their ground state, 3 runs (24 atoms, 72 k-points, spin-polarised): 32 to 39 min each on 16 vCPUs (AMD EPYC), summing to 1.7 h.", "Together these used 29 vCPU-hours."]}}